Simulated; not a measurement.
{"formula": "Rh2Sb", "space_group": "Fm-3m", "property": "orbital make-up of the electronic states", "method": {"name": "r²SCAN, with Löwdin's projections of the states", "program": "our DFT code", "known_error": "In our tests on 61 crystals, our DFT code and VASP agreed within 0.05 eV on a centre and 1 point on a share nine times in ten, but another choice of orbitals often changes a share by 10 to 60% of itself, and typically moves a centre by 0.1 eV, or by 0.3 for an early metal's d and 0.7 for a metal's p."}, "notes": ["Our DFT code projects the states on free atoms' orbitals, made orthogonal by Löwdin's method, and our own script averages over energy, so counts and shares are approximate.", "A shell's centre is the mean energy of the middle 80% of its filled states, over all its element's atoms, and its marks are the means around their 10% and 90% points. Its count includes its share of the bonds, so a formally empty shell has one too.", "Energies are from the Fermi level, and states are counted down to −12 eV, or −17 for Sb 5s and Sb 5p. A shell may have gaps between its marks, so its centre is a mean and needn't be a level. Weight in a distant band can pull a mark far out, and the centre too.", "Densities of states are of both spins, and are converged to about 5%, except beside narrow peaks and in dips. Those at the Fermi level are averaged over about 0.1 eV, so beside a steep edge they take in its tail.", "The rest of the states lies in shells that aren't named, such as most elements' outer s, or in no orbital, as between the atoms. Most metals' empty p shells aren't projected on, so their neighbours' counts and shares take in part of that weight.", "These states are calculated without spin–orbit coupling, which would split Sb 5p."], "values": {"filled_shells": {"Rh 4d": {"electrons_per_atom": 8.5, "centre_eV": -2.29, "lower_mark_eV": -4.6, "upper_mark_eV": -0.8}, "Sb 5s": {"electrons_per_atom": 1.5, "centre_eV": -10.54, "lower_mark_eV": -11.1, "upper_mark_eV": -6.4}, "Sb 5p": {"electrons_per_atom": 3.1, "centre_eV": -4.48, "lower_mark_eV": -5.6, "upper_mark_eV": -1.9}}, "states_at_the_fermi_level_per_eV_per_atom": 0.4, "mean_states_per_eV_per_atom_in_ranges_from_the_fermi_level": {"−1.5 to 0 eV": 1.26, "−0.3 to 0 eV": 0.46, "0 to 0.3 eV": 0.36, "0 to 1.5 eV": 0.4}, "shares_at_the_fermi_level_percent": {"Rh 4d": 76, "Sb 5p": 13, "Sb 5s": 3, "the rest": 7}, "states_at_the_fermi_level_per_eV_per_atom_of_its_element": {"Rh 4d": 0.46, "Sb 5s": 0.036, "Sb 5p": 0.16}}, "structure": {"cell": {"a": 5.994}, "sites": [["Rh", "8c", 0.25, 0.25, 0.25], ["Sb", "4a", 0, 0, 0]], "relaxed_in": "r²SCAN", "starting_structure": "a calculated one from the Alexandria database"}, "ground_state": {"method": "r²SCAN", "program": "our DFT code", "energy_above_hull_meV_per_atom": 1, "magnetic_order": "none"}, "notes_on_the_results": {"notes": ["Within 1.5 eV of the Fermi level the density of states, per eV and atom and averaged over about 0.1 eV, is highest (2.21) at the lower end of that range. Within 1.5 eV of the Fermi level it is lowest (0.18) at +0.55 eV."]}, "run_times": {"this_property": ["Our DFT code, r²SCAN single point with density of states (3 atoms, 10×10×10 k-mesh, 19×19×19 k-mesh for the density of states): 9 s on 4 vCPUs (AMD EPYC)."]}}